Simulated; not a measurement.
{"material": "ZrPd₃ on Ga₂AsP(110)", "family": "metallic compounds on III–V and II–VI semiconductors", "design": {"semiconductor": "Ga2AsP", "face": "(110)", "contact": "ZrPd3"}, "name": "ZrPd₃ on Ga₂AsP(110)", "semiconductor": "Ga2AsP", "semiconductor_face": "(110)", "contact": "ZrPd3", "contact_structure": "relaxed from COD 1523504", "contact_space_group": "P6_3/mmc", "spin": "none, so any magnetic order is left out", "terminating_element": null, "segregated_element": null, "method": "Periodic cells of alternating semiconductor and contact, each with two interfaces and its own orientation of the contact, which takes the strain. The learned potential PET-MAD chose each cell's endings and arrangement. Our DFT code then relaxed all but the semiconductor's middle in r²SCAN (PAW, 480 eV). A barrier joins r²SCAN's Fermi level to the bulk's HSE06 band edges through the electrostatic potential in that middle, with spin–orbit coupling in the valence edge. It and the interface energy are means of the cell's two interfaces. The interface energy is against the bulk semiconductor and the strained contact, whose strain energy is the learned potential's, at the chemical potentials given, which are in the middle of any range that is left free, and against the pure element for any added atoms. That with no reservoir has each cell at the potentials that favour it least, of those that the two crystals allow with the difference between the two mixed elements held as given. A relaxation has settled once its forces are under 0.12 eV/Å and the next step promises under 0.03 eV, or once they are under 0.35 eV/Å and two steps have gained under 0.03 eV.", "check_against_measurements": {"summary": "This method failed its comparison with measurements on such contacts. Against 47 published barriers of cleanly laid contacts on III–V crystals, nearly all pure metals and two on an antimony-covered face, it was 0.30 eV off (root mean square), and 0.19 eV too low on average. The difference between two contacts on one crystal was 0.22 eV off, which is worse than the 0.17 eV of predicting none, though the difference between two semiconductors under one metal did beat that. These compounds, the ordered alloys and interface energies are unchecked. So these values are this method's, and aren't known to be a real contact's.", "properties": {}}, "notes": ["with one cell, the barrier is that of the arrangement found, and another search could give a different one", "arsenic's chemical potential is against its layers as r²SCAN relaxed them, which lie much further apart than in grey arsenic", "every interface is clean and at 0 K; the search lets the outer 3 to 4 Å of each crystal mix, which for a reactive metal can take up most or all of the contact, as that may be only 11 Å thick", "the search is short and can miss the lowest arrangement, and the barriers have no image lowering or band bending", "the k-mesh is shifted to leave out the zone's centre, so states at a band's very edge aren't sampled; a negative barrier means that the Fermi level lies in the band, and its size is rough", "VASP supplied the band edges' small steps from the k-mesh to the true extrema, and the spin–orbit shift", "the two mixed elements' chemical potentials differ as the energies of formation of GaAs and GaP do, or as nearly as the contact allows", "Ga₂AsP is an ordered crystal, which stands for the alloy with equal parts"], "electron_barrier_eV": 1.05, "hole_barrier_eV": 0.76, "hse06_band_gap_eV": 1.81, "interface_energy_J_per_m2": 0.99, "interface_energy_with_no_reservoir_J_per_m2": 0.99, "values_are": "means over the cells", "cells_without_a_result": 0, "barrier_standard_error_eV": 0.14, "barrier_standard_error_is": "from the 0.14 eV by which such a contact's cells usually scatter", "chemical_potentials_against_the_elements_eV": {"Ga": -0.44, "As": -0.44, "P": -0.59, "Zr": -1.72, "Pd": -0.57}, "cells": [{"contact_face": "(0001)", "contact_strains_percent": [0.5, -1.5], "area_angstrom2": 109.3, "formula": "As35Ga65P30Pd108Zr36", "electron_barrier_eV": 1.05, "hole_barrier_eV": 0.76, "interface_energy_J_per_m2": 0.99, "k_mesh": [6, 2, 1], "largest_force_eV_per_angstrom": 0.047, "relaxation_settled": true, "thickest_mixed_layer_angstrom": 0.0, "contact_atoms": 144, "contact_atoms_over_3.6_angstrom_from_the_semiconductors": 112, "structure_from_the_learned_potential": {"lattice_angstrom": [[0.0, 5.561, 0.0], [-19.652, 0.0, 0.0], [8.774, 2.748, 46.792]], "species": ["Pd", "Pd", "Pd", "Pd", "Pd", "Pd", "Pd", "Pd", "Pd", "Pd", "Pd", "Pd", "Zr", "Zr", "Zr", "Zr", "Zr", "Zr", "Zr", "Zr", "Pd", "Pd", "Pd", "Pd", "Pd", "Pd", "Pd", "Pd", "Pd", "Pd", "Pd", "Pd", "As", "Ga", "As", "Ga", "Ga", "As", "As", "Ga", "As", "Ga", "P", "P", "P", "P", "Ga", "Ga", "Ga", "Ga", "Ga", "P", "Ga", "Ga", "Ga", "Ga", "Ga", "As", "As", "As", "As", "As", "Ga", "P", "Ga", "P", "Ga", "P", "Ga", "P", "Ga", "P", "As", "Ga", "As", "Ga", "As", "Ga", "As", "Ga", "As", "Ga", "Ga", "P", "Ga", "P", "Ga", "P", "Ga", "P", "Ga", "P", "As", "Ga", "As", "Ga", "As", "Ga", "As", "Ga", "As", "Ga", "Ga", "P", "Ga", "P", "Ga", "P", "Ga", "P", "Ga", "P", "As", "Ga", "As", "Ga", "As", "Ga", "As", "Ga", "As", "Ga", "Ga", "P", "Ga", "P", "Ga", "P", "Ga", "P", "Ga", "P", "As", "As", "As", "As", "As", "Ga", "Ga", "Ga", "Ga", "Ga", "P", "Ga", "Ga", "Ga", "Ga", "Ga", "P", "P", "P", "P", "Ga", "Ga", "As", "As", "As", "Ga", "Ga", "As", "Ga", "As", "Pd", "Pd", "Pd", "Pd", "Pd", "Pd", "Pd", "Pd", "Pd", "Pd", "Pd", "Pd", "Zr", "Zr", "Zr", "Zr", "Zr", "Zr", "Zr", "Zr", "Pd", "Pd", "Pd", "Pd", "Pd", "Pd", "Pd", "Pd", "Pd", "Pd", "Pd", "Pd", "Pd", "Pd", "Pd", "Pd", "Pd", "Pd", "Pd", "Pd", "Pd", "Pd", "Pd", "Pd", "Zr", "Zr", "Zr", "Zr", "Zr", "Zr", "Zr", "Zr", "Pd", "Pd", "Pd", "Pd", "Pd", "Pd", "Pd", "Pd", "Pd", "Pd", "Pd", "Pd", "Pd", "Pd", "Pd", "Pd", "Pd", "Pd", "Pd", "Pd", "Zr", "Zr", "Zr", "Zr", "Pd", "Pd", "Pd", "Pd", "Pd", "Pd", "Pd", "Pd", "Zr", "Zr", "Zr", "Zr", "Pd", "Pd", "Pd", "Pd", "Pd", "Pd", "Pd", "Pd", "Pd", "Pd", "Pd", "Pd", "Pd", "Pd", "Pd", "Pd", "Pd", "Pd", "Pd", "Pd", "Zr", "Zr", "Zr", "Zr"], "cartesian_positions_angstrom": [[-10.09, 3.212, -16.433], [-12.588, 1.749, -16.423], [-7.694, 1.838, -16.413], [-2.758, 4.734, -16.396], [-0.27, 3.28, -16.39], [-17.511, 1.882, -16.394], [-5.188, 0.475, -16.403], [-15.022, 0.431, -16.396], [-7.675, 4.593, -16.402], [-17.507, 4.622, -16.378], [-2.778, 1.893, -16.359], [-12.608, 4.599, -16.382], [-15.027, 3.21, -16.346], [-5.213, 3.239, -16.321], [-10.156, 0.409, -16.308], [-0.324, 0.524, -16.276], [-11.741, 3.104, -14.221], [-1.927, 3.432, -14.171], [-16.657, 0.448, -14.14], [-6.846, 0.425, -14.147], [-6.855, 3.179, -14.098], [-9.273, 1.827, -14.088], [-4.396, 4.766, -14.105], [-19.069, 4.702, -14.095], [-14.178, 1.735, -14.078], [-16.661, 3.172, -14.071], [-9.29, 4.601, -14.084], [-14.22, 4.561, -14.063], [-19.104, 1.913, -13.988], [-4.417, 1.92, -13.981], [-1.95, 0.653, -13.898], [-11.76, 0.378, -13.949], [-15.774, 4.323, -11.895], [-13.783, 2.823, -11.853], [-7.791, 4.334, -11.877], [-9.788, 2.809, -11.818], [-5.797, 2.738, -11.803], [-11.787, 4.39, -11.846], [-3.766, 4.075, -11.82], [-17.755, 2.66, -11.787], [-0.124, 4.059, -11.817], [-1.945, 2.23, -11.725], [-13.769, 1.467, -9.867], [-5.86, 1.373, -9.859], [-9.803, 1.464, -9.848], [-17.708, 1.358, -9.822], [-3.922, 5.54, -9.832], [-19.642, 5.521, -9.824], [-15.717, 5.66, -9.823], [-7.85, 5.663, -9.814], [-11.787, 5.726, -9.802], [-1.95, 1.263, -9.656], [-5.894, 2.709, -7.872], [-17.672, 2.707, -7.852], [-13.749, 2.762, -7.868], [-9.821, 2.769, -7.861], [-1.961, 2.734, -7.793], [-15.72, 4.174, -7.888], [-11.788, 4.209, -7.887], [-7.847, 4.178, -7.882], [-3.941, 4.136, -7.853], [-19.628, 4.128, -7.841], [-15.71, 0.04, -5.9], [-17.673, 1.378, -5.891], [-11.789, 0.056, -5.893], [-13.753, 1.402, -5.91], [-7.863, 0.042, -5.898], [-9.825, 1.401, -5.908], [-3.943, 0.037, -5.895], [-5.902, 1.385, -5.9], [0.013, 0.039, -5.891], [-1.964, 1.365, -5.869], [-15.722, 4.171, -3.931], [-17.687, 2.732, -3.931], [-11.791, 4.171, -3.931], [-13.756, 2.732, -3.931], [-7.861, 4.171, -3.931], [-9.826, 2.732, -3.931], [-3.93, 4.171, -3.931], [-5.896, 2.732, -3.931], [0.0, 4.171, -3.931], [-1.965, 2.732, -3.931], [-15.722, 0.049, -1.965], [-17.687, 1.39, -1.965], [-11.791, 0.049, -1.965], [-13.756, 1.39, -1.965], [-7.861, 0.049, -1.965], [-9.826, 1.39, -1.965], [-3.93, 0.049, -1.965], [-5.896, 1.39, -1.965], [0.0, 0.049, -1.965], [-1.965, 1.39, -1.965], [-15.722, 4.171, 0.0], [-17.687, 2.732, 0.0], [-11.791, 4.171, 0.0], [-13.756, 2.732, 0.0], [-7.861, 4.171, 0.0], [-9.826, 2.732, 0.0], [-3.93, 4.171, 0.0], [-5.896, 2.732, 0.0], [0.0, 4.171, 0.0], [-1.965, 2.732, 0.0], [-15.722, 0.049, 1.965], [-17.687, 1.39, 1.965], [-11.791, 0.049, 1.965], [-13.756, 1.39, 1.965], [-7.861, 0.049, 1.965], [-9.826, 1.39, 1.965], [-3.93, 0.049, 1.965], [-5.896, 1.39, 1.965], [0.0, 0.049, 1.965], [-1.965, 1.39, 1.965], [-15.722, 4.171, 3.931], [-17.687, 2.732, 3.931], [-11.791, 4.171, 3.931], [-13.756, 2.732, 3.931], [-7.861, 4.171, 3.931], [-9.826, 2.732, 3.931], [-3.93, 4.171, 3.931], [-5.896, 2.732, 3.931], [0.0, 4.171, 3.931], [-1.965, 2.732, 3.931], [-15.711, 0.033, 5.897], [-17.689, 1.361, 5.866], [-11.79, 0.038, 5.901], [-13.751, 1.38, 5.896], [-7.865, 0.052, 5.896], [-9.828, 1.398, 5.905], [-3.944, 0.036, 5.902], [-5.901, 1.398, 5.907], [-0.014, 0.036, 5.894], [-1.981, 1.374, 5.887], [-0.022, 4.121, 7.842], [-15.71, 4.129, 7.853], [-11.804, 4.172, 7.884], [-7.864, 4.203, 7.889], [-3.932, 4.168, 7.889], [-17.69, 2.727, 7.791], [-9.83, 2.762, 7.86], [-5.903, 2.755, 7.866], [-1.979, 2.701, 7.848], [-13.756, 2.703, 7.868], [-17.701, 1.255, 9.654], [-7.865, 5.716, 9.807], [-11.803, 5.653, 9.818], [-3.937, 5.655, 9.823], [-0.008, 5.513, 9.823], [-15.73, 5.531, 9.833], [-1.944, 1.348, 9.815], [-9.85, 1.452, 9.845], [-13.792, 1.363, 9.852], [-5.884, 1.459, 9.866], [-17.702, 2.219, 11.724], [-1.893, 2.658, 11.771], [-19.521, 4.045, 11.813], [-15.88, 4.062, 11.817], [-7.861, 4.369, 11.847], [-13.852, 2.719, 11.8], [-9.863, 2.793, 11.817], [-11.859, 4.324, 11.878], [-5.862, 2.812, 11.853], [-3.872, 4.314, 11.89], [-7.891, 0.358, 13.949], [-17.704, 0.628, 13.894], [-15.236, 1.894, 13.982], [-0.55, 1.883, 13.983], [-5.43, 4.538, 14.059], [-10.361, 4.576, 14.081], [-2.989, 3.147, 14.062], [-5.476, 1.711, 14.073], [-0.58, 4.672, 14.093], [-15.255, 4.74, 14.103], [-12.794, 3.151, 14.09], [-10.374, 1.802, 14.082], [-2.993, 0.424, 14.148], [-12.809, 0.4, 14.16], [-17.725, 3.406, 14.178], [-7.912, 3.084, 14.226], [-19.327, 0.494, 16.275], [-9.498, 0.382, 16.309], [-14.439, 3.211, 16.32], [-4.626, 3.182, 16.344], [-7.044, 4.575, 16.382], [-16.875, 1.863, 16.36], [-2.147, 4.594, 16.376], [-11.978, 4.563, 16.403], [-4.633, 0.404, 16.395], [-2.142, 1.857, 16.393], [-14.467, 0.446, 16.407], [-19.384, 3.25, 16.391], [-16.893, 4.705, 16.398], [-11.957, 1.811, 16.413], [-7.066, 1.723, 16.423], [-9.564, 3.185, 16.434], [-10.347, 1.796, 18.739], [-5.432, 4.586, 18.731], [-0.521, 1.835, 18.711], [-15.266, 4.605, 18.731], [-12.813, 3.197, 18.731], [-7.9, 0.393, 18.739], [-2.982, 3.227, 18.718], [-17.726, 0.463, 18.717], [-15.261, 1.83, 18.723], [-10.354, 4.588, 18.745], [-5.436, 1.808, 18.735], [-0.52, 4.627, 18.713], [-12.807, 0.414, 18.77], [-7.891, 3.184, 18.772], [-2.97, 0.441, 18.754], [-17.716, 3.235, 18.749], [-11.183, 3.198, 21.051], [-6.271, 0.417, 21.052], [-1.352, 3.217, 21.033], [-16.097, 0.432, 21.041], [-13.651, 4.573, 21.072], [-8.736, 1.783, 21.074], [-3.822, 4.578, 21.064], [-18.564, 1.807, 21.058], [-16.062, 3.213, 21.065], [-11.15, 0.422, 21.079], [-6.234, 3.201, 21.071], [-1.32, 0.438, 21.058], [-13.652, 1.841, 21.072], [-8.739, 4.611, 21.079], [-3.821, 1.846, 21.06], [-18.561, 4.634, 21.056], [-15.263, 1.819, 23.396], [-10.351, 4.597, 23.405], [-5.436, 1.811, 23.395], [-0.524, 4.597, 23.386], [-12.808, 3.21, 23.403], [-7.896, 0.423, 23.403], [-2.98, 3.204, 23.388], [-17.72, 0.429, 23.389], [-12.808, 0.428, 23.406], [-7.895, 3.202, 23.406], [-2.979, 0.421, 23.392], [-17.719, 3.208, 23.393], [-10.351, 1.816, 23.408], [-5.438, 4.591, 23.398], [-0.523, 1.816, 23.39], [-15.263, 4.599, 23.4], [-11.967, 4.586, 25.735], [-7.057, 1.796, 25.728], [-2.143, 4.561, 25.719], [-16.88, 1.791, 25.722], [-14.434, 3.211, 25.75], [-9.527, 0.435, 25.757], [-4.607, 3.197, 25.737], [-19.347, 0.417, 25.74], [-11.97, 1.852, 25.738], [-7.058, 4.625, 25.732], [-2.139, 1.829, 25.715], [-16.879, 4.62, 25.723], [-9.558, 3.216, 25.735], [-4.644, 0.418, 25.722], [-19.381, 3.201, 25.715], [-14.469, 0.431, 25.73], [-10.355, 1.843, 28.078], [-5.438, 4.585, 28.057], [-0.52, 1.804, 28.048], [-15.264, 4.606, 28.071], [-12.798, 3.239, 28.076], [-7.891, 0.443, 28.074], [-2.973, 3.17, 28.053], [-17.712, 0.414, 28.062], [-15.259, 1.821, 28.063], [-10.354, 4.613, 28.081], [-5.441, 1.802, 28.06], [-0.526, 4.574, 28.054], [-12.813, 0.45, 28.048], [-7.905, 3.218, 28.042], [-2.985, 0.4, 28.026], [-17.721, 3.192, 28.028]]}, "structure_relaxed_in_r2scan": {"lattice_angstrom": [[0.0, 5.561, 0.0], [-19.652, 0.0, 0.0], [8.774, 2.739, 46.721]], "species": ["Pd", "Pd", "Pd", "Pd", "Pd", "Pd", "Pd", "Pd", "Pd", "Pd", "Pd", "Pd", "Zr", "Zr", "Zr", "Zr", "Zr", "Zr", "Zr", "Zr", "Pd", "Pd", "Pd", "Pd", "Pd", "Pd", "Pd", "Pd", "Pd", "Pd", "Pd", "Pd", "As", "Ga", "As", "Ga", "Ga", "As", "As", "Ga", "As", "Ga", "P", "P", "P", "P", "Ga", "Ga", "Ga", "Ga", "Ga", "P", "Ga", "Ga", "Ga", "Ga", "Ga", "As", "As", "As", "As", "As", "Ga", "P", "Ga", "P", "Ga", "P", "Ga", "P", "Ga", "P", "As", "Ga", "As", "Ga", "As", "Ga", "As", "Ga", "As", "Ga", "Ga", "P", "Ga", "P", "Ga", "P", "Ga", "P", "Ga", "P", "As", "Ga", "As", "Ga", "As", "Ga", "As", "Ga", "As", "Ga", "Ga", "P", "Ga", "P", "Ga", "P", "Ga", "P", "Ga", "P", "As", "Ga", "As", "Ga", "As", "Ga", "As", "Ga", "As", "Ga", "Ga", "P", "Ga", "P", "Ga", "P", "Ga", "P", "Ga", "P", "As", "As", "As", "As", "As", "Ga", "Ga", "Ga", "Ga", "Ga", "P", "Ga", "Ga", "Ga", "Ga", "Ga", "P", "P", "P", "P", "Ga", "Ga", "As", "As", "As", "Ga", "Ga", "As", "Ga", "As", "Pd", "Pd", "Pd", "Pd", "Pd", "Pd", "Pd", "Pd", "Pd", "Pd", "Pd", "Pd", "Zr", "Zr", "Zr", "Zr", "Zr", "Zr", "Zr", "Zr", "Pd", "Pd", "Pd", "Pd", "Pd", "Pd", "Pd", "Pd", "Pd", "Pd", "Pd", "Pd", "Pd", "Pd", "Pd", "Pd", "Pd", "Pd", "Pd", "Pd", "Pd", "Pd", "Pd", "Pd", "Zr", "Zr", "Zr", "Zr", "Zr", "Zr", "Zr", "Zr", "Pd", "Pd", "Pd", "Pd", "Pd", "Pd", "Pd", "Pd", "Pd", "Pd", "Pd", "Pd", "Pd", "Pd", "Pd", "Pd", "Pd", "Pd", "Pd", "Pd", "Zr", "Zr", "Zr", "Zr", "Pd", "Pd", "Pd", "Pd", "Pd", "Pd", "Pd", "Pd", "Zr", "Zr", "Zr", "Zr", "Pd", "Pd", "Pd", "Pd", "Pd", "Pd", "Pd", "Pd", "Pd", "Pd", "Pd", "Pd", "Pd", "Pd", "Pd", "Pd", "Pd", "Pd", "Pd", "Pd", "Zr", "Zr", "Zr", "Zr"], "cartesian_positions_angstrom": [[-10.094, 3.215, -16.432], [-12.587, 1.762, -16.419], [-7.691, 1.864, -16.41], [-2.765, 4.747, -16.377], [-0.272, 3.294, -16.386], [-17.517, 1.899, -16.375], [-5.188, 0.487, -16.378], [-15.016, 0.442, -16.396], [-7.686, 4.598, -16.39], [-17.512, 4.618, -16.36], [-2.776, 1.893, -16.358], [-12.6, 4.619, -16.373], [-15.008, 3.221, -16.298], [-5.196, 3.261, -16.276], [-10.132, 0.419, -16.282], [-0.307, 0.537, -16.233], [-11.762, 3.098, -14.215], [-1.963, 3.422, -14.193], [-16.664, 0.448, -14.156], [-6.892, 0.44, -14.156], [-6.869, 3.19, -14.076], [-9.281, 1.852, -14.107], [-4.392, 4.784, -14.057], [-19.076, 4.687, -14.064], [-14.189, 1.739, -14.088], [-16.673, 3.177, -14.043], [-9.324, 4.603, -14.068], [-14.218, 4.575, -14.06], [-19.119, 1.913, -13.992], [-4.434, 1.919, -14.001], [-1.953, 0.652, -13.876], [-11.762, 0.384, -13.914], [-15.775, 4.34, -11.886], [-13.784, 2.812, -11.883], [-7.751, 4.314, -11.851], [-9.744, 2.783, -11.83], [-5.8, 2.688, -11.813], [-11.749, 4.362, -11.835], [-3.768, 4.026, -11.791], [-17.742, 2.644, -11.789], [-0.124, 4.02, -11.789], [-1.932, 2.199, -11.748], [-13.76, 1.48, -9.87], [-5.859, 1.356, -9.842], [-9.809, 1.468, -9.837], [-17.71, 1.365, -9.803], [-3.915, 5.532, -9.848], [-19.644, 5.527, -9.835], [-15.713, 5.692, -9.831], [-7.858, 5.672, -9.821], [-11.786, 5.725, -9.817], [-1.952, 1.266, -9.66], [-5.89, 2.703, -7.878], [-17.681, 2.715, -7.85], [-13.754, 2.762, -7.874], [-9.818, 2.77, -7.86], [-1.961, 2.735, -7.804], [-15.724, 4.181, -7.903], [-11.79, 4.21, -7.892], [-7.843, 4.178, -7.889], [-3.939, 4.139, -7.855], [-19.634, 4.14, -7.844], [-15.71, 0.042, -5.909], [-17.674, 1.382, -5.886], [-11.79, 0.057, -5.901], [-13.753, 1.403, -5.907], [-7.862, 0.044, -5.905], [-9.826, 1.401, -5.903], [-3.939, 0.039, -5.902], [-5.901, 1.385, -5.894], [0.009, 0.046, -5.896], [-1.965, 1.373, -5.87], [-15.722, 4.171, -3.931], [-17.687, 2.732, -3.931], [-11.791, 4.171, -3.931], [-13.756, 2.732, -3.931], [-7.861, 4.171, -3.931], [-9.826, 2.732, -3.931], [-3.93, 4.171, -3.931], [-5.896, 2.732, -3.931], [0.0, 4.171, -3.931], [-1.965, 2.732, -3.931], [-15.722, 0.049, -1.965], [-17.687, 1.39, -1.965], [-11.791, 0.049, -1.965], [-13.756, 1.39, -1.965], [-7.861, 0.049, -1.965], [-9.826, 1.39, -1.965], [-3.93, 0.049, -1.965], [-5.896, 1.39, -1.965], [0.0, 0.049, -1.965], [-1.965, 1.39, -1.965], [-15.722, 4.171, 0.0], [-17.687, 2.732, 0.0], [-11.791, 4.171, 0.0], [-13.756, 2.732, 0.0], [-7.861, 4.171, 0.0], [-9.826, 2.732, 0.0], [-3.93, 4.171, 0.0], [-5.896, 2.732, 0.0], [0.0, 4.171, 0.0], [-1.965, 2.732, 0.0], [-15.722, 0.049, 1.965], [-17.687, 1.39, 1.965], [-11.791, 0.049, 1.965], [-13.756, 1.39, 1.965], [-7.861, 0.049, 1.965], [-9.826, 1.39, 1.965], [-3.93, 0.049, 1.965], [-5.896, 1.39, 1.965], [0.0, 0.049, 1.965], [-1.965, 1.39, 1.965], [-15.722, 4.171, 3.931], [-17.687, 2.732, 3.931], [-11.791, 4.171, 3.931], [-13.756, 2.732, 3.931], [-7.861, 4.171, 3.931], [-9.826, 2.732, 3.931], [-3.93, 4.171, 3.931], [-5.896, 2.732, 3.931], [0.0, 4.171, 3.931], [-1.965, 2.732, 3.931], [-15.712, 0.037, 5.904], [-17.686, 1.372, 5.873], [-11.789, 0.041, 5.909], [-13.75, 1.384, 5.897], [-7.861, 0.055, 5.905], [-9.826, 1.4, 5.906], [-3.942, 0.039, 5.912], [-5.899, 1.402, 5.91], [-0.009, 0.044, 5.9], [-1.977, 1.381, 5.889], [-0.017, 4.137, 7.849], [-15.712, 4.135, 7.859], [-11.807, 4.174, 7.894], [-7.861, 4.207, 7.898], [-3.927, 4.177, 7.907], [-17.69, 2.73, 7.81], [-9.832, 2.764, 7.867], [-5.897, 2.757, 7.881], [-1.97, 2.71, 7.856], [-13.761, 2.698, 7.884], [-17.699, 1.26, 9.668], [-7.865, 5.715, 9.831], [-11.793, 5.662, 9.832], [-3.937, 5.683, 9.84], [-0.006, 5.519, 9.845], [-15.736, 5.524, 9.856], [-1.941, 1.359, 9.811], [-9.842, 1.46, 9.846], [-13.792, 1.348, 9.849], [-5.89, 1.472, 9.879], [-17.714, 2.189, 11.758], [-1.908, 2.636, 11.8], [-19.524, 4.011, 11.803], [-15.881, 4.017, 11.802], [-7.899, 4.347, 11.851], [-13.852, 2.674, 11.828], [-9.909, 2.77, 11.846], [-11.901, 4.302, 11.866], [-5.862, 2.796, 11.899], [-3.874, 4.331, 11.9], [-7.889, 0.357, 13.937], [-17.698, 0.627, 13.89], [-15.216, 1.891, 14.018], [-0.534, 1.886, 14.01], [-5.432, 4.548, 14.08], [-10.328, 4.575, 14.089], [-2.979, 3.15, 14.059], [-5.462, 1.713, 14.104], [-0.574, 4.659, 14.084], [-15.26, 4.757, 14.077], [-12.782, 3.163, 14.094], [-10.37, 1.825, 14.125], [-2.986, 0.422, 14.175], [-12.76, 0.414, 14.177], [-17.687, 3.395, 14.214], [-7.889, 3.073, 14.233], [-19.343, 0.508, 16.253], [-9.52, 0.39, 16.304], [-14.454, 3.23, 16.296], [-4.644, 3.191, 16.319], [-7.051, 4.589, 16.396], [-16.875, 1.862, 16.382], [-2.139, 4.589, 16.382], [-11.966, 4.568, 16.414], [-4.635, 0.412, 16.418], [-2.134, 1.87, 16.398], [-14.463, 0.456, 16.404], [-19.378, 3.264, 16.41], [-16.885, 4.716, 16.402], [-11.96, 1.833, 16.433], [-7.064, 1.732, 16.442], [-9.556, 3.184, 16.456], [-10.354, 1.807, 18.744], [-5.44, 4.581, 18.72], [-0.526, 1.834, 18.703], [-15.27, 4.618, 18.722], [-12.82, 3.208, 18.725], [-7.906, 0.404, 18.732], [-2.988, 3.222, 18.702], [-17.736, 0.46, 18.708], [-15.266, 1.841, 18.71], [-10.356, 4.601, 18.742], [-5.439, 1.806, 18.731], [-0.528, 4.63, 18.707], [-12.81, 0.424, 18.76], [-7.903, 3.195, 18.771], [-2.982, 0.44, 18.752], [-17.724, 3.234, 18.745], [-11.172, 3.207, 21.046], [-6.26, 0.416, 21.043], [-1.338, 3.219, 21.017], [-16.083, 0.446, 21.03], [-13.654, 4.578, 21.058], [-8.738, 1.779, 21.069], [-3.824, 4.57, 21.048], [-18.566, 1.803, 21.045], [-16.061, 3.22, 21.051], [-11.15, 0.426, 21.072], [-6.232, 3.202, 21.06], [-1.319, 0.437, 21.047], [-13.654, 1.854, 21.058], [-8.74, 4.618, 21.07], [-3.825, 1.848, 21.048], [-18.562, 4.642, 21.046], [-15.264, 1.829, 23.377], [-10.352, 4.603, 23.391], [-5.438, 1.807, 23.379], [-0.527, 4.602, 23.365], [-12.809, 3.215, 23.385], [-7.897, 0.425, 23.39], [-2.981, 3.206, 23.365], [-17.72, 0.434, 23.372], [-12.81, 0.432, 23.385], [-7.895, 3.208, 23.385], [-2.982, 0.427, 23.37], [-17.719, 3.213, 23.371], [-10.35, 1.822, 23.391], [-5.44, 4.588, 23.376], [-0.526, 1.822, 23.364], [-15.265, 4.61, 23.379], [-11.964, 4.581, 25.71], [-7.052, 1.787, 25.706], [-2.139, 4.556, 25.685], [-16.874, 1.794, 25.697], [-14.445, 3.223, 25.724], [-9.539, 0.435, 25.736], [-4.617, 3.194, 25.71], [-19.357, 0.422, 25.708], [-11.966, 1.859, 25.708], [-7.052, 4.626, 25.706], [-2.137, 1.834, 25.683], [-16.874, 4.631, 25.696], [-9.558, 3.215, 25.707], [-4.644, 0.418, 25.693], [-19.379, 3.204, 25.682], [-14.468, 0.436, 25.704], [-10.349, 1.844, 28.043], [-5.439, 4.58, 28.019], [-0.521, 1.814, 28.008], [-15.264, 4.616, 28.041], [-12.793, 3.235, 28.042], [-7.889, 0.436, 28.047], [-2.971, 3.177, 28.018], [-17.71, 0.422, 28.026], [-15.259, 1.832, 28.03], [-10.352, 4.608, 28.046], [-5.438, 1.794, 28.029], [-0.524, 4.581, 28.007], [-12.806, 0.448, 28.007], [-7.897, 3.214, 27.999], [-2.975, 0.408, 27.98], [-17.72, 3.198, 27.992]]}}], "run_times": ["structure search with the learned potential PET-MAD (274 atoms): 1,559 s on 16 vCPUs (AMD EPYC).", "r²SCAN relaxation in our DFT code (274 atoms): 424 s on 60 vCPUs (Intel Xeon).", "r²SCAN single point in our DFT code (274 atoms): 5,887 s on 60 vCPUs (Intel Xeon)."]}